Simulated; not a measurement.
{"formula": "BaY2O2", "space_group": "I4/mmm", "property": "band gap", "method": {"name": "HSE06, without phonons or spin–orbit coupling", "program": "dft", "known_error": "In our tests HSE06 closed several narrow gaps, of up to 0.3 eV, and an optical one of 0.75 eV. A zero can also be false where the real crystal has a lower symmetry."}, "notes": ["The calculation keeps the crystal's symmetry, so it could miss a gap that needs orbitals or charges to order, or atoms to pair."], "values": {"band_gap_eV": 0.0}, "structure": {"cell": {"a": 3.961, "c": 18.321}, "sites": [["Ba", "2a", 0, 0, 0], ["Y", "4e", 0, 0, 0.3063], ["O", "4d", 0, 0.5, 0.25]], "relaxed_in": "r²SCAN+rVV10", "starting_structure": "a calculated one from the Alexandria database"}, "ground_state": {"method": "r²SCAN+rVV10", "program": "dft", "energy_above_hull_meV_per_atom": 85, "band_gap_eV": 0.0, "magnetic_order": "none"}, "run_times": {"this_property": ["HSE06 single point with band energies (5 atoms, 147 k-points, bands at 8 k-points): 87 s on 16 vCPUs (AMD EPYC)."]}}